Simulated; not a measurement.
{"formula": "Sr2NiSi3", "space_group": "Pmm2", "property": "electric field gradients and quadrupole couplings", "method": {"name": "r²SCAN", "program": "our DFT code", "known_error": "In our tests on 74 crystals, 83 quadrupole couplings of various elements lay typically 10% from the measured ones, and within 25% four times in five, though small ones can be far off."}, "notes": ["The gradients are for atoms at rest. Vzz is the tensor's principal value of largest size. A coupling is the size of eQVzz/h, for the isotope's tabulated quadrupole moment Q (Stone, IAEA, INDC(NDS)-0833, 2021). A site's number counts its element's sites in the structure's order.", "The gradient at Ni is less sure than the known error says. In our repeats of gradients over 0.3 × 10²¹ V/m² that passed our other checks, our DFT code's and VASP's sizes differed by over a quarter at 17 of 48 sites of Ni and 12 of 44 of Ir, against 4% of all others."], "caution": "Some of these results are doubtful; see the notes after them.", "values": {"sites": {"Sr1": {"Vzz_1e21_V_per_m2": -2.51, "asymmetry": 0.44, "isotope": "87Sr", "quadrupole_coupling_size_MHz": 18.5, "highest_NQR_line_MHz": 3.03}, "Sr2": {"Vzz_1e21_V_per_m2": -3.55, "asymmetry": 0.56, "isotope": "87Sr", "quadrupole_coupling_size_MHz": 26.2, "highest_NQR_line_MHz": 4.25}, "Ni": {"Vzz_1e21_V_per_m2": -2.77, "asymmetry": 0.32, "Vzz_axis": "along c (towards a neighbouring Si)", "isotope": "61Ni", "quadrupole_coupling_size_MHz": 10.8, "highest_NQR_line_MHz": 5.51}, "Si1": {"Vzz_1e21_V_per_m2": 2.51, "asymmetry": 0.79}, "Si2": {"Vzz_1e21_V_per_m2": -2.79, "asymmetry": 0.48}, "Si3": {"Vzz_1e21_V_per_m2": 1.26, "asymmetry": 0.44}}}, "structure": {"cell": {"a": 3.946, "b": 4.718, "c": 7.142}, "sites": [["Sr", "1a", 0, 0, 0], ["Sr", "1c", 0.5, 0, 0.4905], ["Ni", "1b", 0, 0.5, 0.3282], ["Si", "1b", 0, 0.5, 0.6458], ["Si", "1d", 0.5, 0.5, 0.1742], ["Si", "1d", 0.5, 0.5, 0.8378]], "relaxed_in": "r²SCAN", "starting_structure": "a calculated one from the Alexandria database"}, "ground_state": {"method": "r²SCAN", "program": "our DFT code", "energy_above_hull_meV_per_atom": 23, "magnetic_order": "none"}, "notes_on_the_results": {"notes": ["At Ni, a coarser mesh of k-points changes the gradient by 7%.", "By Löwdin's projections, Ni's d orbitals hold 8.92 electrons, and dxy + dx²−y² − (dxz + dyz)/2 − dz² is +0.09, with z along the axis of Vzz. These counts move charge from anions to cations, so they compare only between sites with like neighbours, and to about 0.03 electron. A positive imbalance makes Vzz more positive, but uneven p orbitals, which aren't counted, often outweigh it.", "At Sr1, Sr2, Si1, Si2 and Si3, a coarser mesh of k-points may change the gradient by up to a quarter, or by 0.04 × 10²¹ V/m² where it is small.", "The remaining notes are on the crystal's structure and ground state.", "Another structure of this formula, one from Alexandria in space group Fmmm, lies 19 meV per atom below the crystal."]}, "run_times": {"this_property": ["Our DFT code, r²SCAN single point with electric field gradients (6 atoms, 2,880 k-points): 15 s on 16 vCPUs (AMD EPYC).", "Our DFT code, r²SCAN single point with electric field gradients (6 atoms, 1,344 k-points): 35 s on 4 vCPUs (AMD EPYC).", "Our DFT code, r²SCAN single point (6 atoms, 630 k-points): 22 s on 4 vCPUs (AMD EPYC).", "Together these used 7.8 vCPU-minutes."]}}